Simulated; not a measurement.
{"formula": "V2O2BrCl", "space_group": "Pmm2", "property": "band gap", "method": {"name": "HSE06, without phonons or spin–orbit coupling", "program": "dft", "known_error": "In our tests on seven magnetic oxides of Ti or V, HSE06's gap was 0.9 to 2.2 eV wider than the measured one."}, "notes": ["Whether the gap is direct is judged in the zone of the magnetic cell, which is twice as large as the crystal's primitive cell and folds its bands.", "Excitations within a partly filled d shell can absorb light far below this gap.", "The remaining notes are on the crystal's structure and ground state.", "r²SCAN+U+rVV10 can choose the wrong magnetic order, or give one to a crystal that really has none."], "caution": "The crystal's structure or ground state is in some doubt; see the notes after the results.", "structure": {"cell": {"a": 3.365, "b": 3.756, "c": 8.169}, "sites": [["V", "1a", 0, 0, 0], ["V", "1d", 0.5, 0.5, 0.2232], ["O", "1b", 0, 0.5, 0.0685], ["O", "1c", 0.5, 0, 0.1542], ["Br", "1b", 0, 0.5, 0.4509], ["Cl", "1c", 0.5, 0, 0.793]], "relaxed_in": "r²SCAN+U+rVV10 (U = 1 eV on V)", "starting_structure": "a calculated one from the Open Quantum Materials Database"}, "values": {"band_gap_eV": 2.78, "gap_type": "indirect", "least_direct_gap_eV": 3.01, "sizes_of_the_largest_moments_within_atomic_spheres_μB": {"V": 1.52}}, "ground_state": {"method": "r²SCAN+U+rVV10", "program": "dft", "energy_above_hull_meV_per_atom": 2, "band_gap_eV": 1.43, "magnetic_order": "antiferromagnetic"}, "notes_on_the_results": {"notes": ["The remaining notes are on the crystal's structure and ground state.", "In its magnetic order, a distortion strains the crystal by up to 0.4%, which is averaged out in the structure that is given."]}, "run_times": {"this_property": ["HSE06 single point with band energies (12 atoms, 32 k-points, bands at 1 k-point, spin-polarised): 17 s on 16 vCPUs (AMD EPYC)."]}}